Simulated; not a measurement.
{"formula": "Zn4Te3Se", "space_group": "P-43m", "property": "point defect", "of": {"defect": "F on Te's site"}, "method": {"name": "HSE06 supercell at one k-point, with the atoms held where r²SCAN+rVV10 left them after a search in PBEsol, and corrected for its size", "program": "VASP 6.6.1, with our DFT code for the band gap and the permittivities, and pydefect 0.10.1 for the correction", "known_error": "Twenty donors' levels were 0.13 eV from measured ones on average, but the eight deeper than 0.1 eV were 0.3 off and the worst 1.2."}, "notes": ["Charges from +1 to −1 were calculated, in a supercell of 48 atoms whose images lie 10.3 Å apart. There, at one mean-value k-point, away from Γ, VASP relaxed eight defect structures with PBEsol, and then, with r²SCAN+rVV10, the best at each charge that the defect held. A relaxation stops, often at its first step in the second functional, once it is predicted to gain under 4 meV more in the first or 8 meV in the second, and that gain is counted. One that runs out of steps may have up to 50 meV left. The size correction (after Kumagai and Oba) uses a static permittivity of 10.2.", "Only the nearest neighbours are listed, so longer bonds may be left out.", "The remaining notes are on the crystal's structure and ground state.", "The gap in r²SCAN+rVV10 is typically 20 to 30% too narrow, by our tests.", "With spin–orbit coupling a gap in r²SCAN+rVV10 is usually too narrow, so it needn't be nearer the real one than the gap without."], "values": {"host_band_gap_eV": 2.08, "stable_charges": [1, -1], "transition_levels": [{"charges": "+1/-1", "above_valence_band_eV": 1.46, "below_conduction_band_eV": 0.63}]}, "structure": {"cell": {"a": 5.974}, "sites": [["Zn", "4e", 0.2406, 0.2406, 0.2406], ["Te", "3c", 0, 0.5, 0.5], ["Se", "1a", 0, 0, 0]], "relaxed_in": "r²SCAN+rVV10", "starting_structure": "an ordered model of a disordered alloy, made by putting other elements into a structure from the Materials Project or the Crystallography Open Database and relaxing it with the learned potential PET-OMat"}, "ground_state": {"method": "r²SCAN+rVV10", "program": "our DFT code", "energy_above_hull_meV_per_atom": 18, "magnetic_order": "none"}, "notes_on_the_results": {"notes": ["VASP then ran HSE06 on three of the defect's structures and on the perfect cell, with the atoms held. Those are the states that were stable in r²SCAN or might become so, and the hybrid hasn't tested any other charge. The valence-band top is the perfect cell's highest level, moved by r²SCAN's step from its k-point to the true top, and the gap of 2.1 eV is HSE06's by our DFT code. These values leave out spin–orbit coupling, which narrows the ground state's gap by 0.24 eV.", "As the Fermi level rises through the gap, the defect's charge goes from +1 to −1. (+1/−1) lies 1.46 eV above the valence-band top and 0.63 eV below the conduction-band bottom. It takes more than one electron at once (negative U), and there the charge 0 lies 0.47 eV higher.", "Counting from the valence-band top, the study from r²SCAN+rVV10's energies, in the same gap, has (+1/−1) at 1.29 eV.", "At a charge of +1, it has 2 Zn at 2.00 Å, where Te had 4 Zn at 2.62 Å, and lies 0.9 Å off the site. At a charge of −1, it has 2 Zn at 1.99 Å, where Te had 4 Zn at 2.62 Å, and lies 1.2 Å off the site, and one Zn atom has moved 1.1 Å towards the defect's site."]}, "run_times": {"this_property": ["Our DFT code, r²SCAN single point, 2 runs (8 atoms): 5 s (54 k-points) and 8 s (256 k-points) on 4 vCPUs (AMD EPYC 9R45).", "Our DFT code, r²SCAN single point with band energies, 3 runs (8 atoms): from 6 s (5×5×5 k-mesh, bands at 4 k-points) to 14 s (54 k-points, bands at 19 k-points) on 4 vCPUs, summing to 33 s.", "Our DFT code, HSE06 single point with band energies (8 atoms, 54 k-points, bands at 1 k-point): 15 s on 16 vCPUs (AMD EPYC).", "Our DFT code, r²SCAN DFPT Γ-point phonons, permittivity and Born charges with their ground state (8 atoms, 5×5×5 k-mesh, 5×5×5 k-mesh for the density and further k-points of its own for the field's response): 30 s on 16 vCPUs (AMD EPYC).", "pydefect, finite-size charge corrections, 10 runs: 2 to 3 s each on 4 vCPUs, summing to 21 s.", "Its runs, timed or not, include those on the perfect crystal, and the semilocal search for the defect's structures."]}}